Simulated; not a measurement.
{"formula": "TiCoCuGa", "space_group": "F-43m", "property": "optical response and colour of a metal", "method": {"name": "r²SCAN", "program": "dft", "known_error": "In our tests on 21 metals, its reflectance near 633 nm missed the measured one by 4 percentage points in the median, but by 19 to 28 in copper, TiN and AuAl₂, and in an earlier test by 38 in VN."}, "notes": ["The spectrum is that of independent particles, without local fields or spin–orbit coupling. The free electrons' damping isn't calculated, but taken as 0.1 eV. The transitions between bands are smeared by 0.1 eV, and their lifetimes, which would smooth peaks and dips, are left out.", "A reflectance is a flat surface's at normal incidence, and the colour is that of its mirror reflection in daylight. They and ε are means over polarisations. The film is free-standing and has that mean ε, and the sunlight is AM1.5G. The sphere is far smaller than the wavelength, and a value for a range is a mean over photon energy. The dip is the lowest clear local minimum from 390 to 750 nm, and its place is only rough.", "The lowest plasmon is taken as the first energy at which ε₁ rises through zero with an ε₂ under 2, or under 5 if that zero is sharp. The strongest peak of energy loss can lie far higher. Over 8 eV ε₁ often grazes zero, so the plasmon can be many eV wide, and another zero could have counted. Its energy hasn't been tested against measurement.", "The remaining notes are on the crystal's structure and ground state.", "r²SCAN puts the magnetic metals Cr, Fe and Co too low in energy beside many of their compounds, so one that has been made can seem unstable, most of all where that element is among its competing phases.", "r²SCAN can give a metal moments that are too large, or that the real one lacks, and can choose the wrong order."], "caution": "Some of these results are doubtful; see the notes after them.", "structure": {"cell": {"a": 5.91}, "sites": [["Ti", "4a", 0, 0, 0], ["Co", "4c", 0.25, 0.25, 0.25], ["Cu", "4d", 0.75, 0.75, 0.75], ["Ga", "4b", 0.5, 0.5, 0.5]], "relaxed_in": "r²SCAN", "starting_structure": "a calculated one from the Open Quantum Materials Database"}, "values": {"unscreened_plasma_energy_of_free_electrons_eV": 2.01, "polarisation_of_plasmon_and_onset": "in the direction in which the crystal conducts best", "lowest_plasmon_eV": 15.66, "interband_onset_eV": null, "reflectance_percent": {"450 nm": 42, "550 nm": 44, "633 nm": 49, "650 nm": 51}, "permittivity_at_633_nm": {"ε1": 1.1, "ε2": 16}, "dip_in_reflectance": {"wavelength_nm": 440, "reflectance_percent": 42}, "interband_ε2": {"0.5 eV": 53, "0.75 eV": 44, "1 eV": 52, "1.25 eV": 28, "1.5 eV": 20, "2 eV": 15, "3 eV": 14, "5 eV": 11}, "colour_CIELAB": {"L*": 73, "a*": 1, "b*": 2, "C*": 2}, "sunlight_absorbed_by_an_opaque_piece_percent": 47, "daylight_through_a_10_nm_film_percent": 30, "width_of_hyperbolic_range_eV": null, "absorption_of_a_small_sphere_in_water_um2_per_um3": {"400 to 700 nm": 13, "700 to 1350 nm": 5.3}, "mean_interband_ε2_from_800_to_2500_nm": 39}, "ground_state": {"method": "r²SCAN", "program": "dft", "energy_above_hull_meV_per_atom": 61, "magnetic_order": "antiferromagnetic"}, "notes_on_the_results": {"notes": ["The free electrons' plasma energy is 2.01 eV (2.3 at 35° from c, 2.3 at 43° from b and 1.4 at 55° from a). The plasmon is given for light polarised in the direction in which the crystal conducts best. That polarisation's ε₁ first rises through zero at 0.44 eV, but with an ε₂ of 59 that is too damped to count as a plasmon. The lowest zero that is sharp, or has little loss, is the plasmon at 15.66 eV.", "Up to 8 eV, the mean ε₂ of the transitions between bands has a local peak of 17 at 3.4 eV. For light polarised in the direction in which the crystal conducts best, the ε₂ of the transitions between bands is already over 1 at 0.3 eV, the lowest energy that is looked at, so no onset is given. A clear window, in which it stays under 1 just above the plasmon, is looked for only where the plasmon lies under 5 eV.", "The absorption of a small sphere of it in water has no strong, clear peak between 0.5 and 5 eV, but rises to 49 μm² per μm³ by 5 eV. The sphere's plasmon needs ε₁ near −3.5 and a small ε₂.", "From 0.3 eV, the lowest energy that is looked at, to 0.43 eV, ε₁ is negative for one polarisation and positive for another, and that is the widest of several such stretches. But to count as hyperbolic it has to be larger in size than ε₂ in both, and no such range is 0.05 eV wide. Within that stretch it comes nearest at 0.32 eV, where ε is −23 + 94i at 35° from c and 44 + 70i at 55° from b.", "r²SCAN puts the filled d bands of Cu too high, so any transitions from them begin too low, in a true metal by some tenths of an eV. These are the figures of the magnetic order that is given, and can change much with that order. The plasma energy and colour can be far off if the moments are false. Its magnetic order, with its orbitals, has less symmetry than the structure, and so adds to any difference between polarisations. Domains, or warmth, would average that part out.", "The order of its spins splits polarisations that the structure makes alike, so its contrast between polarisations and any hyperbolic range may owe something to that order, and aren't given as values.", "The remaining notes are on the crystal's structure and ground state.", "In its magnetic order, a distortion strains the crystal by up to 0.2% and shifts atoms by up to 0.02 Å, which is averaged out in the structure that is given."]}, "run_times": {"this_property": ["r²SCAN single point with independent-particle optics (8 atoms, 864 k-points, 116 bands, k·p interpolation between the k-points, spin-polarised): 3.1 min on 4 vCPUs (AMD EPYC)."]}}